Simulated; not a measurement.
{"defect": "a dangling bond on Si, backed by two Si and one Ge", "passivant": "SH", "place": "0.8 Å into the Si₀.₅Ge₀.₅ from interface 2, strained Si₀.₅Ge₀.₅(001) under SiO₂", "stack": "SiO₂ on strained Si₀.₅Ge₀.₅(001)", "series": ["one dangling bond's passivants (at H110, a dangling bond on Si, backed by two Si and one Ge) in a stack of SiO₂ on strained Si₀.₅Ge₀.₅(001), by the passivant", "SH on the dangling bonds in a stack of SiO₂ on strained Si₀.₅Ge₀.₅(001)", "SH, at the dangling bond that H110 leaves in a stack of SiO₂ on Si(001) (model 3), and in stacks of the same bonding, by the channel's share of Ge"], "model": "The clean cell has 208 atoms and is 10.9 × 10.9 Å in the plane. It repeats 18 Å of Si₀.₅Ge₀.₅ and 12 Å of amorphous SiO₂, with no vacuum. In the plane the Si₀.₅Ge₀.₅ has r²SCAN's lattice constant of Si (a = 5.444 Å). The alloy is ordered, but its atoms that bond to the film's anions are all Si, and so are those that bear H. Its band edges are those of a 16-atom cell, which in r²SCAN lay within 0.06 eV (about 10% of the gap) of the mean of six random 64-atom ones. The film is one small, fully bonded network of about 2.2 g/cm³, which stands in for the glass. The channel's atoms with one, two and three bonds to O number 2, 5 and 2 at interface 1, and 2, 5 and 0 at interface 2. The cell has the bonds of a model of SiO₂ on Si(001). That is one of 48 networks that were annealed by switching bonds under a model of springs, with six H atoms on chosen sorts of site. The learned potential PET-MAD relaxed the lowest, and r²SCAN chose among eight for a low energy, a clean gap, a small field in the channel and a usual density. The cell was aged until 47 anneals and pushes with PET-MAD proposed nothing that r²SCAN put 0.01 eV lower. r²SCAN then relaxed its atoms and its period. A real interface has many local structures, and this is only one. The disorder of so small a cell leaves a built-in field of about 0.5 V/nm in the film, in HSE06, which shifts its levels with depth.", "method": "Plane-wave PAW DFT in our DFT code, with waves that fade out about a cutoff of 510 eV and end at 561, the one k-point (¼, ¼, ¼) and 0.01 eV of Gaussian smearing. The meta-GGA r²SCAN and the screened hybrid HSE06 each relaxed all the atoms, at a fixed lattice. The learned potential PET-MAD, which knows no charge, relaxed 11 starts of the bare defect and 80 with the passivant, and proposed their forms. Rough neutral single points, and then the relaxed states' orbitals, suggested which charges could be stable with the Fermi level between about -1.6 and 2.5 eV on HSE06's scale below. No charge past ±4 was tried, nor past ±2 in a cell that differs from the clean one only by an O atom or an added H. r²SCAN relaxed the likeliest forms, and any that were built by rule, with the charge +1, 0 or −1 when bare and 0 with the passivant. In each charge that the passivated one held, it also relaxed any new form among the lowest two that another learned potential found from those forms and 32 or more distortions. For the passivated defect that search had two rounds, whose starts and forms are counted together, repeats included. The second had more and other distortions, and handed up to twice as many forms to r²SCAN. HSE06 relaxed the lowest of them, and further starts. Each charge's lowest state was then solved again with a free spin and a search for lower electronic states. A charge counts only if it stays at the defect, and its periodic images are removed by this study's own solution of Komsa and Pasquarello's model for layered dielectrics. The single points are only of the charges that HSE06 holds. So small a cell can't show a shallow level. A layer's band edges are calculated apart, in the same functional on a k-mesh, and lined up by the potential at its inner atoms. They are the bulk material's, and lack a thin layer's confinement, though a monolayer's are those of the lone sheet. A crystal's have r²SCAN's shift from spin–orbit coupling, which nothing else has, and a glass's lie in the tails of its bands. No energy has vibrations or temperature.", "known_errors": "Against 10 measured activation energies of H₂'s reaction with dangling bonds and of the H's loss, with zero-point terms, HSE06 was 0.35 eV off on average (16% of their size). That missed our marks, but beat predicting no change between like cases. The others' mean misses were: HISS 0.36 eV (17%), r²SCAN 0.39 eV (18%). At the Si and Ge of a channel, its barriers counted from H₂ in the gas were on average 0.33 eV too low (21%), and its energies to free an H atom 0.48 eV too high (18%). Some of the measured barriers count from H₂ dissolved in the oxide, which could move that first error by 0.1 eV (6%) either way. Those are all in Si, SiGe, SiC or SiO₂, and no other material's, passivant's or step's energy was checked. r²SCAN's anharmonic X–H stretches were on average 2.6% from 12 measured ones, some of them on free surfaces. That failed our check, as it did no better between like cases than predicting no change. Against 10 measured levels of dangling bonds at Si and SiC under SiO₂, HSE06 was 0.58 eV off on average (28% of the gap). That failed our check, as it did no better between like cases than predicting no change. On Si its +1/0 levels were on average 0.31 eV too low (28%), and its 0/−1 levels 0.13 eV too high (12%). On SiC those of a C adatom over a second-layer C, which may not be the measured centre, were 2.01 eV too high (62%). Against 46 measured levels of main-group defects in bulk crystals, placed in the middle of such stacks' channels, HSE06 gave a value for 43, and was 0.13 eV off on average (7% of the gap). That missed our marks, but beat predicting no change between like cases. Against 24 measured levels of transition metals placed likewise, HSE06 was 0.18 eV off on average (13% of the gap). That passed our check. Against 9 measured levels in insulators, which are less surely assigned, HSE06 gave a value for 7, and was 0.54 eV off on average (8% of the insulator's calculated gap), mostly too low. That missed our marks, but beat predicting no change between like cases. Against 36 measured valence offsets at insulators, HSE06 was 0.73 eV off on average (36% of their size), mostly too low. That missed our marks, but beat predicting no change between like cases. HSE06's isotropic hyperfine couplings were a median of 22% from 9 measured ones. That missed our marks, but beat predicting no change between like cases. This stack's HSE06 barrier for electrons from Si₀.₅Ge₀.₅ into amorphous SiO₂, as a mean over its interfaces, is 0.70 eV (23%) under one laboratory's measurement. A 4×4 k-mesh moved r²SCAN's formation energies of seven defects by up to 0.03 eV (about 1%) in a stack on Si that is 12 Å wide, and a Si vacancy's by 0.18 eV (about 5%) in one of 11 Å. The search for forms had one round unless the method says two, and it can miss a lower one, above all in a glass. After one round, a harder search put some charge over 0.1 eV lower in r²SCAN in 18 of 70 random defects, by 0.55 eV on average (19% of those formation energies) and up to 1.3. After two, a third round did so in 8 of 50 others, by 0.47 eV on average (23% of those formation energies) and up to 1.0. A state with fewer than two unpaired electrons had our DFT code's light search for lower electronic states, and its standard one lowered none of 180 such states. In 139 defects, VASP's r²SCAN levels on the same structures differed by 0.02 eV on average (0.8% of the first layer's HSE06 gap). In 73 cases drawn at random, a wider search from another seed found a passivated form over 0.1 eV lower in r²SCAN for 21, by up to 3.44 eV (74% of its binding energy). In 69 cases, VASP's r²SCAN binding energy on the same structures differed by 0.03 eV on average (0.5%).", "notes": ["The stack was built round an H atom at this site, so a larger passivant may have less room than one that was there as the insulator grew.", "In each charge the search preferred forms in which the passivant stays as a cap on that atom. One with other bonds can be lower.", "Bare: At a level outside the gap of Si₀.₅Ge₀.₅, one of the two charges would in time give its carrier to those bands. It stays at the defect here, since this thin cell's gap is wider or its own atoms hold it.", "With the passivant: No other charge was run, as no form had an orbital at the defect that could take one in that range. This cell can't show a shallow level.", "With the passivant: The defect may have further levels in its own layer's wider gap, since a charge whose orbital lies in the bands of Si₀.₅Ge₀.₅ can't be kept on it here.", "With the passivant: In charge 0 it lies 0.6 Å into the amorphous SiO₂ from interface 2, strained Si₀.₅Ge₀.₅(001) under SiO₂."], "conventions": "Edges, levels and orbitals count from each functional's own valence edge of Si₀.₅Ge₀.₅, where that layer comes nearest to the bare defect. A built-in field makes that edge vary with depth, which moves any energy that changes the charge. A binding energy is what it takes to remove the passivant, and a reaction energy is negative where passivation gives energy off. A solid element has its r²SCAN structure, a dense k-mesh, and no spin unless it's Cr, Mn, Fe, Co or Ni. An energy at an edge or at mid-gap has the Fermi level there in Si₀.₅Ge₀.₅, and each defect in its lowest held charge. Atoms keep their numbers in the clean stack, added ones follow those, and z runs across the layers. Each near atom is at its periodic image nearest the defect, so a bond may cross the cell's edge. An IAO charge is an atom's charge in our DFT code's intrinsic atomic orbitals.", "band_edges_eV": {"HSE06": {"Si₀.₅Ge₀.₅": {"valence": 0.0, "conduction": 0.74}, "amorphous SiO₂": {"valence": -4.68, "conduction": 2.8}}, "HISS": {"Si₀.₅Ge₀.₅": {"valence": 0.0, "conduction": 0.98}, "amorphous SiO₂": {"valence": -5.21, "conduction": 3.33}}, "TASK": {"Si₀.₅Ge₀.₅": {"valence": 0.0, "conduction": 0.72}, "amorphous SiO₂": {"valence": -4.43, "conduction": 4.07}}, "r²SCAN": {"Si₀.₅Ge₀.₅": {"valence": 0.0, "conduction": 0.42}, "amorphous SiO₂": {"valence": -4.05, "conduction": 2.32}}, "G₀W₀ from HSE06, in the bulk crystal, on HSE06's scale, with no like correction to the defect's levels": {"known_error": "G₀W₀'s edges aren't shown to be better than the hybrids'. It has no vertex terms or vibrations, its gap of Si is 1.41 eV, or 26% over the 1.12 measured at room temperature, and a start from r²SCAN made seven crystals' gaps 6 to 15% narrower.", "Si₀.₅Ge₀.₅": {"valence": -0.55, "conduction": 0.43}}}, "binding_energy_eV": {"against a free SH radical": {"with both in charge 0": {"HSE06": 2.34, "HISS": 2.41, "r²SCAN": 2.48}, "at the valence edge": {"HSE06": 2.34, "HISS": 2.41, "r²SCAN": 2.48}, "at mid-gap": {"HSE06": 2.34, "HISS": 2.41, "r²SCAN": 2.47}, "at the conduction edge": {"HSE06": 2.02, "HISS": 2.15, "r²SCAN": 2.26}}}, "reaction_energy_at_mid-gap_eV": {"exchanging atoms with orthorhombic S₈ and H₂ molecules": {"HSE06": -0.99, "HISS": -1.18, "r²SCAN": -1.03}, "from H₂S, giving off 1/2 H₂": {"HSE06": -0.57, "HISS": -0.68, "r²SCAN": -0.75}}, "effect on the gap of Si₀.₅Ge₀.₅": {"bare, it has a deep level in the gap; with the passivant, it is neutral across the gap": ["HSE06", "HISS", "r²SCAN"]}, "lowest_held_charges_as_the_Fermi_level_rises_through_that_gap": {"bare": {"HSE06": ["0", "−1"], "HISS": ["0", "−1"], "TASK": ["0", "−1"], "r²SCAN": ["0", "−1"]}, "passivated": {"HSE06": ["0"], "HISS": ["0"], "r²SCAN": ["0"]}}, "charge_transition_levels_eV": {"bare": {"+1/0": {"HSE06": -0.44, "HISS": -0.41, "TASK": -0.66}, "0/−1": {"HSE06": 0.41, "HISS": 0.72, "TASK": 0.32, "r²SCAN": 0.2}}, "passivated": "No deep level was found."}, "agreement_of_the_functionals": {"spread_of_the_binding_energy_at_mid-gap": "0.13 eV, or 6% of HSE06's binding energy", "all_give_the_reaction_with_the_elements_one_sign": true, "all_give_one_effect_on_the_gap": true}, "bare_at_mid-gap_in_HSE06": [{"charge": "0", "net_spin_moment_mu_B": 1, "atoms": [{"atom": "Si7", "bonds_angstrom": {"Si16": 2.35, "Ge15": 2.381, "Si8": 2.4}, "bond_angles_degrees": [106.2, 108.3, 111.8], "iao_charge": 0.01, "iao_charge_in_the_clean_stack": 0.12}], "largest_move_of_a_host_atom_angstrom": {"within 5 Å": 0.1, "beyond": 0.06}, "hirshfeld_spins": {"Si7": 0.57}, "hyperfine_couplings_MHz": [{"atom": "Si7", "isotope": "Si-29", "isotropic": -310.5, "principal_values": [-448.6, -242.9, -239.9]}, {"atom": "Si23", "isotope": "Si-29", "isotropic": -38.9, "principal_values": [-44.3, -36.7, -35.7]}, {"atom": "Si8", "isotope": "Si-29", "isotropic": -22.0, "principal_values": [-33.9, -17.1, -15.1]}, {"atom": "Ge24", "isotope": "Ge-73", "isotropic": -19.0, "principal_values": [-21.0, -18.4, -17.7]}], "localised_orbitals": [{"eV": 0.74, "spin": "down", "filling": 0.0, "share_on_the_near_atoms": 0.71, "largest_shares": {"Si7": 0.38, "Si8": 0.07}}], "included_correction_for_periodic_images_eV": 0.0}], "passivated_in_HSE06": [{"charge": "0", "net_spin_moment_mu_B": 0, "atoms": [{"atom": "S209", "bonds_angstrom": {"H210": 1.341, "Si7": 2.112}, "bond_angles_degrees": [97.9], "iao_charge": -0.22}, {"atom": "H210", "bonds_angstrom": {"S209": 1.341}, "iao_charge": 0.13}, {"atom": "Si7", "bonds_angstrom": {"S209": 2.112, "Si16": 2.369, "Ge15": 2.383, "Si8": 2.396}, "bond_angles_degrees": [94.2, 99.1, 109.5, 109.6, 113.1, 129.4], "iao_charge": 0.2, "iao_charge_in_the_clean_stack": 0.12}], "new_bonds_angstrom": {"Si7–S209": 2.11, "S209–H210": 1.34}, "largest_move_of_a_host_atom_angstrom": {"within 5 Å": 0.24, "beyond": 0.22}, "included_correction_for_periodic_images_eV": 0.0, "near_atoms_angstrom": {"S209": [-0.61, 0.05, -0.49], "H210": [0.62, 0.18, -1.03], "Si7": [-0.01, -0.23, 1.52], "Si8": [1.64, 1.5, 1.46], "O185": [1.86, 1.96, -0.12], "O146": [1.98, -1.84, -1.68], "O186": [-0.6, -2.66, -1.71], "Ge15": [-1.97, 0.57, 2.61], "O175": [-2.41, -2.44, 0.21], "O170": [-1.29, 2.44, -2.12], "Si16": [0.74, -2.21, 2.59], "Si128": [-2.16, -2.41, -1.4], "O167": [-2.81, -1.08, -2.04], "Si116": [0.82, -2.69, -2.46], "O159": [-0.21, 0.56, -3.79], "O161": [-3.04, 2.38, -0.11], "Si120": [-2.0, 3.3, -0.95], "Si140": [-1.31, 1.74, -3.59], "O194": [0.61, -1.98, -3.9], "Si23": [-0.72, 1.91, 4.12], "Ge24": [2.13, -0.88, 4.03]}}], "hydrogen's_vibrations_in_r²SCAN": {"charge": "0", "stretches_with_only_that_bond's_atoms_moving_per_cm": [{"bond": "S209–H210", "length_angstrom": 1.343, "with_H": {"harmonic": 2670, "anharmonic_fundamental": 2573}, "with_D": {"harmonic": 1917, "anharmonic_fundamental": 1867}}]}, "higher_forms_with_the_passivant": {"charge 0": {"r²SCAN": [{"eV_higher": 0.16, "net_spin_moment_mu_B": 0, "new_bonds_angstrom": {"Si7–S209": 2.12, "S209–H210": 1.34}}]}}, "run_times": ["r²SCAN relaxation in our DFT code, 9 runs (207 to 208 atoms): 57 to 221 s each on 16 vCPUs (AMD EPYC).", "search of the defect's forms with the learned potential PET-MAD, 3 runs (207 to 209 atoms): 177 to 340 s each on 16 vCPUs (AMD EPYC, Intel Xeon).", "r²SCAN single point with a search for lower states in our DFT code, 6 runs (207 to 208 atoms): 113 to 323 s each on 16 vCPUs (AMD EPYC).", "r²SCAN rough single points on the proposed forms in our DFT code, 6 runs (207 to 209 atoms): 33 to 142 s each on 16 vCPUs (AMD EPYC, AMD EPYC 9755, Intel Xeon, Intel Xeon 6975P-C).", "HSE06 relaxation in our DFT code (208 atoms): 292 s on 16 vCPUs (AMD EPYC).", "HSE06 single point with a search for lower states in our DFT code, 3 runs (207 to 208 atoms): 31 to 39 s each on one H200.", "HSE06 relaxation in our DFT code (207 atoms): 25 s on one H200.", "HSE06 relaxation in our DFT code, 3 runs (207 to 209 atoms): 15 to 22 s each on one H100.", "HSE06 single point with a search for lower states in our DFT code, 2 runs (207 to 209 atoms): 34 to 37 s each on one H100.", "HISS single point with a search for lower states in our DFT code, 4 runs (207 to 209 atoms): 53 to 70 s each on one H100.", "HISS single point with a search for lower states in our DFT code (207 atoms): 49 s on one H200.", "TASK single point with a search for lower states in our DFT code, 4 runs (207 to 208 atoms): 99 to 520 s each on 16 vCPUs (AMD EPYC).", "r²SCAN relaxation in our DFT code, 9 runs (209 atoms): 13 to 17 s each on one H100.", "relaxations with a learned potential, and not DFT, 2 runs (209 atoms): 4 to 5 s each on one shared H100.", "r²SCAN single point with a search for lower states in our DFT code (209 atoms): 12 s on one H100.", "r²SCAN displacements of hydrogen in our DFT code (209 atoms): 330 s on 16 vCPUs (AMD EPYC 9755)."]}